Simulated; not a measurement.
{"fragment": "TaF4", "formula": "TaF4", "covered_by": "I*, 4 in the cell, or 2.9 a nm²", "face": "Al₃Ta(110)", "about": "Part of a network of reactions for the thermal atomic layer deposition of Al3Ta on itself. The slab was cut from the crystal at rev-vdW-DF2's lattice (a = 3.846, c = 8.550 Å), and is 8.1 Å thick, with its lowest 57% of atoms held and Al outermost. In rev-vdW-DF2 it had the lowest surface energy of 23 endings of 9 low-index faces that aren't polar, each in its smallest cell, at chemical potentials midway between those of the film's equilibria with its two neighbouring solids. In rev-vdW-DF2's tests of this slab with Cl, CO and an adatom, a finer k-mesh than the energies' moved an energy of adsorption by up to 0.01 eV (0.7%), a wider cell (where the site was the same) by 0.01 eV (0.6%), and more held layers by 0.04 eV (2.3%), where the percentages are of those energies' mean size.", "method": "Plane-wave PAW DFT in our DFT code. rev-vdW-DF2 made the structures and vibrations, from starts that learned potentials proposed, and r²SCAN+rVV10, optB88-vdW and RPBE are single points on those structures. optB88-vdW is close kin to rev-vdW-DF2, so their agreement shows little. RPBE has no dispersion, so it binds large fragments too weakly, to the slab and to each other. A star marks what is adsorbed. Energies are electronic, with no zero-point energy unless they say so. PET-MAD ran with D3 dispersion. The slab is Al66Ta18, with its lowest 48 atoms held, in a cell of 1.40 nm² by 25 Å, with a dipole correction. Its k-mesh is 2×2 shifted for structures and 3×3 for energies, which are extrapolated from a Gaussian smearing of 0.2 eV. Each energy had a search for lower electronic states. rev-vdW-DF2's also tested for a magnet, and the other methods have spin only where it found one. In a bond or a structure the slab's atoms are marked (s) and the layer's (l), and z is from the slab's highest atom under the layer alone. Atoms count as bonded within 1.22 times the sum of their covalent radii plus 0.1 Å, and hollows of different stacking aren't told apart. Wavenumbers are with the slab held still, so by the reduced mass the stretch of a bond to one of its atoms is too low, by up to about half where that atom is much the lighter. The layer is held still too, so the stretch of a heavy atom's bond to one of its light atoms can be several times too low. The layer's copies are spectators, and whatever the equation names is added to them. Every structure has that same count, which stay whole on the slab but are arranged anew, and its energy is taken against the layer alone, as its own search arranged it, which needn't be the lowest way. What is added can squeeze the spectators into the rest of a small cell, which can cost more than on a wide face at this coverage. Only a metal atom that is added, bare or in a complex, may bond to spectators, and not if one of its ligands is their like. Any other bond to one counts as another species, and so as another step. Whether such a layer would form, or last at a process's temperature, isn't tested here.", "the_layer_alone_in_rev-vdW-DF2": {"copies_by_their_bonds": {"I to 2 Al": 4}}, "known_errors": ["Against 9 binding energies of H, O and small molecules on Ru, Rh and Ir, derived from measurements, the mean absolute error was 0.33 eV (29% of the mean size) in rev-vdW-DF2, 0.49 (43%) in r²SCAN+rVV10, 0.33 (29%) in optB88-vdW and 0.29 (25%) in RPBE. In rev-vdW-DF2, all of them were too strong. RPBE's error is mostly that of NH₃ and two alkanes, which it binds too weakly or not at all. In rev-vdW-DF2, 7 differences between them of over 0.2 eV (0.61 on average) were 25% off, and 100% had the right sign. So rev-vdW-DF2 missed our pass mark (0.2 eV and 25%, with differences under 50% off and 85% right in sign). Trends between faces are barely tested. No measured case had a halogen, a precursor or a large ligand, or was on Mo or a compound.", "In all 26 whole reactions that were checked against tabulated enthalpies (of metal halides, carbonyls and RuO₄), all four methods put the way from the gaseous precursor to the film too far uphill, by a mean 1.6 to 1.9 eV a molecule (47% to 57% of the mean size). Their spread doesn't show this error, and how it's shared among the steps is unknown.", "That check is of clean faces. Among spectators only two values were checked, water's binding among O on Ru and CO's barrier to burning among O on Rh (with 0.44 of a layer, against the measured 0.5), and the mean absolute error was 0.18 eV (20% of the mean size) in rev-vdW-DF2, 0.33 (37%) in r²SCAN+rVV10, 0.18 (21%) in optB88-vdW and 0.27 (30%) in RPBE. These are too few for a pass.", "A lower arrangement may exist. A fragment that is no step's reactant has seldom had such a start.", "Of 161 random states and tops on covered faces, a search twice as long from another seed found one lower by over 0.1 eV for 29 (18%), by 1.12 eV at most, and only a higher one for 25. It found one for 1 of the 2 that had none.", "In 14 random cases with no spin in the narrower cells, VASP's r²SCAN+rVV10 gave the saddles' heights over their two ends within 0.008 eV of this program's on average (1.0% of their mean size), and 0.04 eV at worst."], "search": "The learned potential PET-MAD relaxed 68 starts, and then 32 changes to the lowest. Some were set aside, as a spectator rose out of contact with the slab (8 starts). Another learned potential relaxed the lowest again. DFT relaxed 2 of the proposed structures.", "reaction": "TaF4(g) → TaF4*", "its_energy_eV": {"covered": {"rev-vdW-DF2": -3.13, "r²SCAN+rVV10": -3.38, "optB88-vdW": -3.21, "RPBE": -1.89, "range": "1.49 eV, 51% of their mean size (0.25 eV without RPBE)", "signs": "agree"}, "clean": {"rev-vdW-DF2": -3.09, "r²SCAN+rVV10": -3.31, "optB88-vdW": -3.15, "RPBE": -1.92}}, "rise_from_the_clean_face_eV": {"rev-vdW-DF2": -0.04, "r²SCAN+rVV10": -0.07, "optB88-vdW": -0.06, "RPBE": 0.03, "range": "0.10 eV, of values near zero (0.03 eV without RPBE)", "signs": "too near zero to tell"}, "in_rev-vdW-DF2": {"bonded": "Ta to 4 Al and 1 Ta; F to 1 Al (×4)", "bonded_on_the_clean_face": "Ta to 4 Al and 1 Ta; F to 1 Al (×4)", "bonds_to_the_slab_Å": {"Ta1–Ta(s)": [2.6], "Ta1–Al(s)": [2.97, 2.97, 2.98, 2.98], "F2–Al(s)": [1.97], "F3–Al(s)": [1.97], "F4–Al(s)": [1.99], "F5–Al(s)": [1.99]}, "own_bonds_Å": {"Ta1–F2": 2.02, "Ta1–F3": 2.02, "Ta1–F4": 2.02, "Ta1–F5": 2.02}, "bader_charge_e": -1.78, "bader_charges_e": {"Ta1": 1.48, "F2": -0.82, "F3": -0.82, "F4": -0.81, "F5": -0.81}, "work_function_eV": {"the_layer_alone": 4.75, "with_it": 4.69}, "wavenumbers_cm-1": "82 91 104 138 147 160 197 214 233 252 277 450 459 468 472", "to_the_nearest_spectators_Å": ["F2–I(l) 4.21", "F5–I(l) 4.26", "F2–I(l) 4.91"], "structure_Å": "Ta1 0.00 0.00 1.35; F2 -1.33 1.46 1.79; F3 1.33 1.46 1.79; F4 1.33 -1.45 1.79; F5 -1.33 -1.45 1.79; Ta(s) 0.00 0.00 -1.26; Al(s) -1.44 2.20 -0.04; Al(s) 1.44 -2.22 -0.03; Al(s) 1.44 2.20 -0.03; Al(s) -1.43 -2.22 -0.04; I(l) -5.44 2.17 2.38; I(l) -5.44 -2.44 2.39; I(l) -0.01 6.15 2.45"}, "run_times": ["a search for a fragment's layers with the learned potential PET-MAD (102 atoms): 1,970 s on 16 vCPUs (AMD EPYC).", "anneals by molecular dynamics, and relaxations with a learned potential, and not DFT (88 atoms): 87 s on one shared H100.", "relaxations with a learned potential, and not DFT, 2 runs (88 to 93 atoms): 1 s each on one shared H100.", "rev-vdW-DF2 relaxation of a slab in our DFT code, 6 runs (88 to 93 atoms): 58 to 300 s each on 16 vCPUs (AMD EPYC, Intel Xeon).", "rev-vdW-DF2 single point on a slab in our DFT code, with a search for lower electronic states, 3 runs (88 to 93 atoms): 101 to 398 s each on 16 vCPUs (AMD EPYC, Intel Xeon).", "a search for a fragment's poses with the learned potential PET-MAD (89 atoms): 525 s on 16 vCPUs (AMD EPYC).", "a search for a fragment's poses among spectators with the learned potential PET-MAD (93 atoms): 318 s on 16 vCPUs (Intel Xeon).", "r²SCAN+rVV10 single point on a slab in our DFT code, with a search for lower electronic states, 2 runs (88 to 93 atoms): 135 to 188 s each on 16 vCPUs (AMD EPYC).", "optB88-vdW single point on a slab in our DFT code, with a search for lower electronic states, 2 runs (88 to 93 atoms): 63 to 77 s each on 16 vCPUs (AMD EPYC).", "RPBE single point on a slab in our DFT code, with a search for lower electronic states, 2 runs (88 to 93 atoms): 40 to 53 s each on 16 vCPUs (AMD EPYC).", "rev-vdW-DF2 force constants of an adsorbate by finite differences in our DFT code (93 atoms): 460 s on 16 vCPUs (AMD EPYC)."]}